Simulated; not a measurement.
{"formula": "Cs4Zn2PbSn", "space_group": "Amm2", "property": "band gap", "method": {"name": "HSE06, without phonons or spin–orbit coupling, but for the values that name the coupling", "program": "dft", "known_error": "In our tests on 27 semiconductors to which it gave under 1 eV, HSE06 missed the measured gap by 0.2 eV on average."}, "notes": ["The change that spin–orbit coupling makes to the gap is from HSE06 made self-consistent with it."], "values": {"band_gap_eV": 0.9, "gap_type": "direct", "valence_top_at": "Γ", "conduction_bottom_at": "Γ", "least_direct_gap_eV": 0.9, "band_gap_with_spin_orbit_eV": 0.91, "least_direct_gap_with_spin_orbit_eV": 0.91}, "structure": {"cell": {"a": 7.12, "b": 12.13, "c": 8.283}, "sites": [["Cs", "4d", 0, 0.1638, 0], ["Cs", "4e", 0.5, 0.1653, 0.3258], ["Zn", "4c", 0.2528, 0, 0.6663], ["Pb", "2a", 0, 0, 0.4325], ["Sn", "2b", 0.5, 0, 0.8948]], "relaxed_in": "r²SCAN", "starting_structure": "a calculated one from the Open Quantum Materials Database"}, "ground_state": {"method": "r²SCAN", "program": "dft", "energy_above_hull_meV_per_atom": 0, "band_gap_eV": 0.86, "band_gap_with_spin_orbit_eV": 0.87, "magnetic_order": "none"}, "run_times": {"this_property": ["HSE06 single point with band energies (8 atoms, 60 k-points, bands at 6 k-points): 19 s on 16 vCPUs (AMD EPYC).", "HSE06 single point (8 atoms, 3×3×3 k-mesh): 17 s on 16 vCPUs (Intel Xeon).", "HSE06+SOC single point (8 atoms, 3×3×3 k-mesh): 1.9 min on 16 vCPUs (Intel Xeon).", "Together these used 41 vCPU-minutes."]}}